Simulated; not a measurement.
{"formula": "MgO", "space_group": "Fm-3m", "property": "relaxed structure and ground state", "method": {"name": "BEEF-vdW", "program": "VASP 6.6.1", "in_general": "The crystal is relaxed with density functional theory in VASP, a plane-wave PAW code, using BEEF-vdW, a nonlocal van der Waals functional that was trained on molecules, solids and surfaces, with spin. DFT starts from a learned potential's guess (PET-MAD or PET-OMat) where that lies near the starting structure, and from the starting structure too where the guess goes far. A few collinear magnetic orders are tried wherever a moment survives, and the relaxation keeps the starting symmetry unless such an order lowers it. All this is at 0 K, for perfectly ordered crystals, without zero-point energy, spin–orbit coupling or a Hubbard U. VASP gives the energies, forces and stresses, and our own optimiser moves the atoms and the cell, with the stress corrected for the finite cutoff."}, "values": {"volume_Å3_per_atom": 9.76, "density_g_per_cm3": 3.43, "formation_energy_eV_per_atom": -2.745, "band_gap_eV": 4.59, "least_direct_gap_eV": 4.59, "magnetic_order": "none"}, "structure": {"cell": {"a": 4.275}, "sites": [["Mg", "4a", 0, 0, 0], ["O", "4b", 0.5, 0.5, 0.5]], "relaxed_in": "BEEF-vdW", "starting_structure": "a measured one from the Crystallography Open Database", "before_relaxation": {"space_group": "Fm-3m", "cell": {"a": 4.212}, "sites": [["Mg", "4a", 0, 0, 0], ["O", "4b", 0.5, 0.5, 0.5]]}}, "measured": ["Measured at 298 K: a = 4.212 Å (Fiquet et al., Physics and Chemistry of Minerals, 1999; COD 9006768). The relaxed volume is 4.5% larger."], "notes_on_the_results": {"notes": ["Relaxed MgO: space group Fm-3m, 2 atoms in the primitive cell, 9.76 Å³ per atom, 3.43 g/cm³", "Neighbours: Mg has 6 O at 2.14 Å [MgO₆ octahedron]. O has 6 Mg at 2.14 Å. The shortest Mg–Mg distance is 3.02 Å.", "Formation energy: −2.745 eV per atom, from hcp Mg (space group P6_3/mmc) and O₂ molecules.", "Magnetism: no moments survive from a start with parallel spins.", "Band gap (BEEF-vdW): 4.59 eV, direct, at Γ."]}, "run_times": {"this_calculation": ["VASP, BEEF-vdW single point, 2 runs (2 atoms): 11 s (10×10×10 k-mesh) and 15 s (6×6×6 k-mesh, spin-polarised, light settings) on 16 vCPUs (AMD EPYC).", "The learned potential PET-OMat, finite-difference Hessian to precondition DFT's relaxation (2 atoms): 10 s on 4 vCPUs (AMD EPYC).", "VASP, BEEF-vdW relaxation (2 atoms, 6×6×6 k-mesh, 3 steps): 20 s on 16 vCPUs (AMD EPYC).", "VASP, BEEF-vdW single point with band energies (2 atoms, 432 k-points, bands at 110 k-points): 16 s on 16 vCPUs (AMD EPYC).", "Together these used 17 vCPU-minutes."]}}